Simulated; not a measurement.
{"formula": "C10H14O3Se", "space_group": "P-1", "property": "effective masses", "method": {"name": "r²SCAN+rVV10 without spin–orbit coupling or phonons, as the bare bands' conductivity masses, averaged over each edge's carriers at 300 K", "program": "The DFT code and BoltzTraP2 26.3.1"}, "notes": ["A carrier's mass is the harmonic mean over directions.", "The distance to the next band is the least at one k-point, among the states within 0.1 eV of the edge.", "A density-of-states mass gives the effective density of states at 300 K, and can lie under the conductivity mass where a band isn't parabolic.", "Values are capped at 50 mₑ. A heavier mass is only rough, and the interpolation's noise can make it far too light.", "Coordinates of k are in the reciprocal axes of the conventional cell.", "The remaining notes are on the crystal's structure and ground state.", "In a crystal of molecules, the gap in r²SCAN+rVV10 was typically 35 to 45% narrower than by G₀W₀ in our tests."], "caution": "Some of these results are doubtful; see the notes after them.", "structure": {"cell": {"a": 6.284, "b": 9.212, "c": 9.309, "alpha": 72.94, "beta": 73.75, "gamma": 81.59}, "sites": [["C", "2i", 0.0141, 0.2186, 0.4368], ["C", "2i", 0.0888, 0.1781, 0.1988], ["C", "2i", 0.1012, 0.53, 0.7009], ["C", "2i", 0.1484, 0.443, 0.2787], ["C", "2i", 0.1563, 0.7669, 0.7708], ["C", "2i", 0.1756, 0.6927, 0.6393], ["C", "2i", 0.273, 0.5763, 0.2614], ["C", "2i", 0.303, 0.8998, 0.7178], ["C", "2i", 0.3047, 0.9708, 0.844], ["C", "2i", 0.4175, 0.1172, 0.7903], ["H", "2i", 0.0303, 0.8434, 0.4412], ["H", "2i", 0.1423, 0.095, 0.131], ["H", "2i", 0.1466, 0.4676, 0.8084], ["H", "2i", 0.1666, 0.4659, 0.6136], ["H", "2i", 0.1966, 0.685, 0.8726], ["H", "2i", 0.2005, 0.6226, 0.3613], ["H", "2i", 0.2609, 0.9881, 0.6197], ["H", "2i", 0.259, 0.6651, 0.1563], ["H", "2i", 0.3393, 0.7017, 0.558], ["H", "2i", 0.3065, 0.2084, 0.7388], ["H", "2i", 0.4484, 0.5429, 0.2559], ["H", "2i", 0.4304, 0.8897, 0.3005], ["H", "2i", 0.4554, 0.1443, 0.8863], ["H", "2i", 0.4766, 0.8605, 0.6745], ["O", "2i", 0.1191, 0.1119, 0.3507], ["O", "2i", 0.1665, 0.3271, 0.4161], ["O", "2i", 0.2226, 0.9128, 0.9805], ["Se", "2i", 0.2819, 0.3544, 0.0948]], "relaxed_in": "r²SCAN+rVV10", "starting_structure": "a measured one from the Crystallography Open Database"}, "values": {"electron_mass_mₑ": 15, "electron_masses_by_direction_mₑ": {"at 7° from [101]": 8.8, "at 16° from [10−1]": 16, "at 5° from the normal to the ac plane": 50}, "electron_density_of_states_mass_mₑ": 12, "effective_density_of_conduction_states_at_300_K_per_cm3": 1e+21, "conduction_bottom_at": "near k = (0.05, −0.29, 0.33)", "distance_to_the_next_conduction_band_eV": 0.03, "hole_mass_mₑ": 8.2, "hole_masses_by_direction_mₑ": {"along a": 2.8, "at 15° from the normal to the ab plane": "over 50", "normal to the ac plane": "over 50"}, "hole_density_of_states_mass_mₑ": 9.6, "effective_density_of_valence_states_at_300_K_per_cm3": 7.4e+20, "valence_top_at": "zone-boundary point k = (0.5, 0, 0.5)", "distance_to_the_next_valence_band_eV": 0.15}, "ground_state": {"method": "r²SCAN+rVV10", "program": "dft", "energy_above_hull_meV_per_atom": 180, "magnetic_order": "none"}, "notes_on_the_results": {"notes": ["Holes, whose edge lies at the zone-boundary point k = (0.5, 0, 0.5): 2.78 mₑ along a, 150 at 15° from the normal to the ab plane and 820 normal to the ac plane, with a harmonic mean of 8.16. Their density-of-states mass, with all bands and valleys, is 9.58 mₑ. At the edge's own wavevector, the next band lies 0.28 eV lower. Among the states within 0.1 eV of the edge, that vertical distance falls to about 0.15 eV.", "HSE06 puts the conduction bottom at zone-boundary point k = (0, 0, 0.5), so the electrons' masses may differ from these."], "on_the_method": {"known_error": "We have no test on crystals of molecules or on bands as narrow as its electrons' and holes', whose masses depend strongly on the functional, and whose real carriers often hop as small polarons."}}, "run_times": {"this_property": ["r²SCAN+rVV10 single point with band energies, 6 runs (56 atoms, 24 k-points): from 6 s (bands at 1 k-point) to 39 s (bands at 320 k-points) on 16 vCPUs (AMD EPYC), summing to 2.2 min.", "BoltzTraP2, band interpolation and Boltzmann transport (56 atoms, 5 bands, 335 irreducible k-points): 4 s on 4 vCPUs (Intel Xeon).", "Together these used 36 vCPU-minutes."]}}